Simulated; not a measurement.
{"material": "amorphous H₃₅Si₃₀N₂₅O₁₀ at 2.206 g/cm³", "nominal_atomic_percent": {"H": 35.0, "N": 25.0, "O": 10.0, "Si": 30.0}, "how_its_cells_were_made": "Learned potentials (NEPs) cooled 6 melts of about 132 atoms (starting temperature 3500 to 4000 K) at 7.6 to 35 K/ps, at the stated density. Of several coolings of each, the amorphous one of lowest energy was annealed by the learned potential PET-MAD. The amorphous ones were 6 from the NEP fitted to PBEsol. VASP, in r²SCAN+rVV10 without spin, then relaxed each glass's atoms at 0 K. Springs hindered gas molecules from forming while it was hot, and O from bonding to C or H. The density is an input. So fast a quench leaves far more dangling bonds than a real film has, and the composition may really crystallise or unmix.", "remarks": ["Some of these results are doubtful; see the notes after them."], "cell": "Number 2 of 6. One cell's values scatter about the glass's.", "atoms_in_the_cell": {"H": 45, "N": 33, "O": 13, "Si": 39}, "structure": {"method": "A learned potential's quench, last relaxed in r²SCAN+rVV10 by our DFT code.", "cubic_cell_side_angstrom": 11.088, "positions_angstrom": {"H": [[7.84, 8.47, 2.05], [5.97, 2.92, 7.39], [6.09, 0.36, 10.53], [4.61, 2.83, 2.4], [8.5, 3.59, 10.26], [1.65, 10.98, 8.84], [9.05, 4.11, 1.45], [6.78, 0.68, 7.88], [3.92, 11.06, 9.39], [7.79, 10.14, 3.06], [8.39, 1.1, 9.83], [4.97, 10.45, 2.61], [5.85, 3.77, 5.51], [4.11, 2.8, 9.37], [0.16, 5.29, 1.56], [6.94, 9.96, 1.09], [5.27, 1.29, 3.94], [6.05, 1.24, 1.66], [10.92, 10.43, 0.02], [5.7, 8.86, 2.94], [3.78, 4.39, 4.87], [2.07, 4.71, 1.9], [7.53, 9.86, 5.78], [10.58, 4.25, 3.36], [4.22, 7.06, 0.86], [4.72, 2.42, 5.72], [5.93, 6.03, 7.2], [8.3, 1.92, 0.93], [4.13, 4.84, 7.78], [9.78, 10.89, 2.28], [5.53, 8.38, 7.48], [9.77, 5.76, 9.68], [9.29, 1.79, 3.43], [8.5, 5.31, 2.64], [6.59, 6.78, 1.25], [9.29, 7.65, 0.04], [6.63, 2.4, 9.57], [4.04, 11.0, 0.7], [2.28, 6.61, 6.21], [5.98, 4.06, 11.0], [5.62, 6.27, 10.35], [7.96, 5.18, 8.01], [2.84, 0.82, 2.41], [5.42, 6.13, 4.88], [0.26, 2.23, 0.68]], "N": [[8.34, 4.43, 5.52], [5.34, 8.39, 6.46], [5.23, 9.04, 10.41], [1.87, 5.94, 6.86], [7.41, 10.96, 3.51], [1.32, 7.13, 0.13], [9.2, 7.45, 8.95], [2.13, 4.52, 2.89], [1.91, 4.27, 9.0], [10.82, 2.51, 9.19], [8.48, 6.15, 3.21], [10.61, 5.31, 10.08], [7.69, 7.19, 5.63], [2.53, 9.21, 10.72], [2.62, 2.15, 7.32], [9.98, 8.51, 3.44], [9.85, 8.78, 6.42], [2.4, 1.32, 5.02], [5.15, 8.03, 3.1], [3.27, 9.42, 4.82], [9.63, 7.13, 0.86], [0.91, 10.37, 6.45], [0.91, 10.58, 3.68], [10.61, 0.07, 10.47], [8.53, 2.67, 7.68], [10.5, 4.55, 7.46], [7.95, 9.72, 9.77], [4.83, 5.3, 2.6], [9.7, 0.13, 7.92], [0.88, 8.46, 8.64], [10.35, 6.29, 5.26], [6.49, 3.89, 0.77], [3.44, 6.96, 9.14]], "O": [[6.92, 3.56, 3.28], [2.01, 1.69, 10.1], [10.99, 1.9, 6.53], [1.03, 8.22, 4.99], [4.56, 0.07, 6.42], [0.76, 2.15, 3.07], [9.58, 0.05, 5.18], [0.39, 9.41, 1.33], [2.54, 8.49, 2.38], [3.16, 6.73, 4.19], [7.53, 1.87, 5.2], [1.15, 3.67, 5.21], [3.13, 9.38, 7.54]], "Si": [[3.54, 8.2, 3.63], [8.95, 7.55, 2.35], [10.52, 7.71, 7.99], [3.73, 1.45, 6.12], [7.75, 8.28, 8.75], [6.03, 6.86, 5.97], [0.39, 1.57, 10.46], [5.66, 3.85, 2.25], [7.12, 3.41, 4.89], [6.59, 10.07, 10.75], [8.69, 5.97, 4.89], [10.77, 9.89, 2.72], [10.28, 10.5, 6.49], [9.16, 10.95, 9.55], [5.9, 0.46, 2.9], [5.26, 6.8, 1.88], [8.02, 8.66, 6.49], [2.88, 5.53, 8.2], [1.8, 0.96, 3.45], [0.13, 5.94, 6.75], [6.96, 2.12, 8.15], [3.47, 5.2, 3.69], [0.17, 4.18, 9.0], [8.12, 3.35, 0.58], [2.05, 7.82, 9.78], [1.73, 8.56, 1.0], [10.01, 1.84, 7.84], [1.61, 9.86, 7.93], [8.8, 4.28, 7.2], [8.5, 0.91, 4.3], [3.9, 10.17, 10.57], [5.2, 7.48, 9.6], [1.41, 2.3, 6.08], [0.82, 3.7, 3.61], [11.0, 6.17, 0.41], [1.59, 9.75, 5.0], [10.54, 7.95, 4.95], [2.69, 2.69, 8.97], [4.14, 9.58, 6.28]]}}, "density": {"method": "It's an input.", "g_per_cm3": 2.21}, "pressure": {"method": "The static pressure at that density, in r²SCAN+rVV10 by our DFT code.", "known_error": "It was within 1.5 GPa of VASP's in 19 films. It depends on the quench, and isn't a prediction of a deposited film's stress.", "gpa": 2.3}, "thermal_conductivity": {"method": "Calculated by the harmonic theory of Allen and Feldman, in r²SCAN+rVV10 without spin, by our plane-wave PAW DFT code. That relaxed the cell's atoms again at its volume, to 0.003 eV/Å, and found its force constants by perturbation theory, at 500 eV and the k-point (¼, ¼, ¼). They were interpolated to 4×4×4 wavevectors, with the long-ranged forces of the Born charges. A mode's diffusivity sums its couplings to the others by the heat flux, and we gave that sum's delta function a Gaussian's standard deviation of 1.8 meV, which is four spacings of the lower half of the modes. The modes have Bose–Einstein statistics, and the structure is frozen at every temperature. Anharmonicity, the long free paths of sound waves, any electrons' heat and a film's interfaces are left out.", "known_error": "It failed its check, and can read far too low. For 17 films of silicon nitride, silicon and carbon at room temperature, it gave a median 0.7 of the measured value, and 0.4 to 1.0 for eight in ten. It told them apart no better than one constant does. Hydrogenated silicon came out at a third of the measured value, and a bulk diamond-like carbon at under a tenth. Three carbon films read 0.8 to 1.5 at room temperature, and 0.4 to 0.9 at 100 K.", "at_300_k_w_per_m_k": 0.682, "along_x_y_and_z_at_300_k_w_per_m_k": [0.682, 0.761, 0.603], "by_temperature_w_per_m_k": {"100 K": 0.315, "150 K": 0.45, "200 K": 0.547, "250 K": 0.622, "300 K": 0.682, "400 K": 0.769, "500 K": 0.825, "600 K": 0.862}}, "dielectric_response": {"method": "Perturbation theory in r²SCAN+rVV10 by our DFT code, on a shifted 2×2×2 mesh, with the ions' part from the harmonic modes at Γ. One soft mode can dominate that part in a cell.", "known_error": "These weren't checked against measurements, and defect levels in a quenched cell's gap can inflate them. In 16 cells the electronic constant was a median 7% above that of a method in VASP, and the static one 11%.", "electronic_dielectric_constant": 3.34, "static_dielectric_constant": 5.71, "mean_born_charges_e": {"H": -0.24, "N": -2.18, "O": -1.92, "Si": 2.76}}, "notes_on_the_results": {"remarks": ["The cells together hold free molecules, which a real film might lose: 1 H4Si."]}, "run_times": ["r²SCAN+rVV10 relaxation, perturbation theory with a field and Allen–Feldman sums in our DFT code (130 atoms): 922 s on 16 vCPUs (AMD EPYC)."]}